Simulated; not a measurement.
{"material": "amorphous GeO₂", "defect": "holes trapped by the film itself, singly and as a closed-shell pair", "method": "These results are calculated by density functional theory, in the hybrid HSE06 unless a key names another functional. The film is modelled by 6 periodic cells, with no surface, which were chosen from 11 for a low energy and a wide gap. First the learned potential PET-MAD-S 1.6 quenched them from the melt at about 60 K/ps, with springs to keep hot anions from pairing. r²SCAN then aged each by keeping whichever of over 100 local disturbances lowered it, and r²SCAN+rVV10 relaxed it to zero stress. Plain r²SCAN then relaxed its atoms once more. Each site is one cell, with the deepest trap that was found in it at each charge. A pair can lie elsewhere than a single carrier, or switch several bonds, so U needn't be one trap's. Our plane-wave PAW DFT code relaxed each charge at fixed volume and spin, first in r²SCAN (500 eV) from distorted starts and from the neighbouring charges' structures, and then in HSE06 (450 eV) from the best of those, at the k-point (¼, ¼, ¼), with Γ too for the band edges. Spin–orbit coupling and zero-point motion are left out. Charged cells have Kumagai and Oba's correction, and vertical levels that of Gake et al., both in our own code, with the film's dielectric constants from perturbation theory in r²SCAN, at Γ in one to three of its cells.", "known_error": "In our tests, mostly on vacancies, H and main-group guests in oxides and nitrides, a site's thermodynamic level in HSE06 moved by 0.05 eV in VASP at the same structures (root mean square), by 0.2 in a cell four times as large, and by 0.2 with 60% more starts, which moved a mean of six sites by 0.1. Most hardly moved, and a few by 1 eV or more. Those starts moved HSE06's vertical levels by 0.4 eV, and formation energies in both HSE06 and r²SCAN by 0.2, apart from two sites in Si₃N₄. Where we compared them, HSE06's gaps of such cells lay from about 1.5 eV under measured ones (SiO₂ and AlN) to about 1 over (Nb₂O₅), so whether a level near an edge is in a real film's gap isn't settled.", "check_against_measurements": "In HSE06, eleven vertical levels in amorphous oxides were 0.9 eV from measured absorption, photoemission and detrapping energies (root mean square), which misses our bar of 0.6, though an absorption also has the attraction that these leave out. The error in a change was 1.2 eV, against 2.1 for predicting none. HSE06's thermodynamic levels in two silicate glasses failed against redox potentials in melts: under 80% of pairs were in order, and changes were worse than predicting none. A melt compensates each charge and these cells don't, and the errors follow the defect's charge, by about 1 eV for each unit.", "definitions": "A level is the Fermi level at which two relaxed charges are equal in energy, whatever barrier lies between them. A vertical level keeps the atoms of its first charge, and has no attraction between electron and hole. Each method's edges are its own highest filled and lowest empty levels of the same cell with nothing added. They can be tail states, and they and the film's own traps can lie on the miscoordinated atoms that a fast quench leaves. U is the level at which a charge gains an electron less that at which it loses one. A carrier counts as spread if under about half of it lies in a sphere of 15 atoms' volume. So small a cell can't hold a shallow, hydrogen-like state. A state with no unpaired electron is spin-restricted. Each method has its own state of each charge, which is the lowest that it found, except that one with a spread carrier has to be 0.7 eV lower to count. Charges that weren't tried can be lower, as the film itself can trap further carriers. A bond is any contact within 0.45 Å of the covalent radii's sum that no third atom bridges at over 80°.", "charges_tried": ["+2", "+1", "0"], "sites": 6, "levels": [{"charges": "+2/+1", "above_valence_edge_in_hse06_ev": {"mean": 0.91, "standard_deviation": 0.32, "sites": 6}, "below_conduction_edge_in_hse06_ev": {"mean": 4.32, "standard_deviation": 0.37, "sites": 6}, "above_valence_edge_by_site_in_hse06_ev": [1.03, 0.51, 1.26, 1.21, 0.54, 0.88], "above_valence_edge_in_r2scan_ev": {"mean": -0.22, "standard_deviation": 0.29, "sites": 6}}, {"charges": "+1/0", "above_valence_edge_in_hse06_ev": {"mean": 0.5, "standard_deviation": 0.11, "sites": 6}, "below_conduction_edge_in_hse06_ev": {"mean": 4.72, "standard_deviation": 0.14, "sites": 6}, "above_valence_edge_by_site_in_hse06_ev": [0.43, 0.68, 0.43, 0.41, 0.61, 0.45], "above_valence_edge_in_r2scan_ev": {"mean": -0.19, "standard_deviation": 0.1, "sites": 6}}, {"charges": "+2/0", "above_valence_edge_in_hse06_ev": {"mean": 0.7, "standard_deviation": 0.11, "sites": 6}, "below_conduction_edge_in_hse06_ev": {"mean": 4.52, "standard_deviation": 0.18, "sites": 6}, "above_valence_edge_by_site_in_hse06_ev": [0.73, 0.6, 0.85, 0.81, 0.58, 0.67], "above_valence_edge_in_r2scan_ev": {"mean": -0.2, "standard_deviation": 0.1, "sites": 6}}], "vertical_levels": [{"from_charge": "+2", "to_charge": "+1", "above_valence_edge_in_hse06_ev": {"mean": 4.68, "standard_deviation": 0.07, "sites": 2}, "below_conduction_edge_in_hse06_ev": {"mean": 0.57, "standard_deviation": 0.15, "sites": 2}, "above_valence_edge_by_site_in_hse06_ev": [null, 4.63, null, null, 4.73, null], "notes_on_hse06": ["At 4 of the 6 sites there is no value, as a carrier lay away from the defect, the orbital nearest the gap wasn't the defect's, the changed state wasn't found on it, or a calculation failed. The mean leaves such sites out."]}, {"from_charge": "+1", "to_charge": "0", "above_valence_edge_in_hse06_ev": {"mean": 2.44, "standard_deviation": 0.25, "sites": 6}, "below_conduction_edge_in_hse06_ev": {"mean": 2.78, "standard_deviation": 0.23, "sites": 6}, "above_valence_edge_by_site_in_hse06_ev": [2.36, 2.82, 2.18, 2.18, 2.55, 2.54]}], "u_by_charge_in_hse06_ev": {"+1": {"mean": -0.4, "standard_deviation": 0.43, "sites": 6}}, "states_in_hse06": [{"charge": "+2", "sites_by_where_its_carriers_lie": {"bound": 6}, "sites_where_it_is_the_lowest_of_the_charges_tried_somewhere_in_the_gap": 6, "sites_by_unpaired_electrons": {"0": 6}, "sites_with_a_new_bond_between_anions": {"O–O": 6}}, {"charge": "+1", "sites_by_where_its_carriers_lie": {"bound": 6}, "sites_where_it_is_the_lowest_of_the_charges_tried_somewhere_in_the_gap": 2, "sites_by_unpaired_electrons": {"1": 6}, "sites_by_element_with_most_spin": {"O": 6}}, {"charge": "0", "sites_where_it_is_the_lowest_of_the_charges_tried_somewhere_in_the_gap": 6, "sites_by_unpaired_electrons": {"0": 6}}], "film": {"cells": 6, "atoms_in_a_cell": {"Ge": 36, "O": 72}, "atoms_of_all_its_cells_by_number_of_bonds_in_r2scan": {"Ge": {"4": 215, "5": 1}, "O": {"2": 431, "3": 1}}, "density_in_r2scan_rvv10_g_per_cm3": 3.62, "static_dielectric_constant_in_r2scan": 5.36, "electronic_dielectric_constant_in_r2scan": 2.6, "gap_in_hse06_ev": 5.22, "gap_in_r2scan_ev": 3.94}, "run_times": ["a batch of r²SCAN relaxations in our DFT code, 66 runs (108 atoms): 15 to 891 s each on 16 vCPUs (AMD EPYC).", "a batch of r²SCAN single points in our DFT code, 6 runs (108 atoms): 11 to 20 s each on 16 vCPUs (AMD EPYC).", "a batch of HSE06 relaxations in our DFT code, 36 runs (108 atoms): 117 to 4,583 s each on 16 vCPUs (AMD EPYC).", "a batch of HSE06 single points in our DFT code, 12 runs (108 atoms): 38 to 467 s each on 16 vCPUs (AMD EPYC)."]}